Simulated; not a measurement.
{"material": "amorphous SiO₂/largely crystalline HfO₂ with an oxide layer of 50% Ce and 50% Mg", "family": "dipole layers between amorphous silica and largely crystalline hafnia", "design": {"dopant": "Ce", "codopant": "Mg", "share": 50}, "added_cations_1e14_per_cm2": {"Ce": 3.63, "Mg": 3.63}, "method": "Learned potentials made this structure. NEP89 quenched the two films, and PET-MAD relaxed them, and then, with every mass set to 25 u, melted the middle of the stack at 5000 K, held it at 3200 K for 4.5 ps, cooled it to 1400 K in 9 ps and then to 100 K, and relaxed it. r²SCAN at 500 eV (PAW, Γ point, dipole correction) then relaxed it for up to 12 steps, towards 0.12 eV/Å. Atoms tagged 0 stayed where the potentials put them, and those tagged 2 moved as one body. The undoped stacks' and crystalline oxides' values were calculated beforehand in the DFT code, with the same PAW files. A threshold shift is the vacuum step of a blank, which is the same stack with a layer of HfO₂, less this stack's.", "check_against_measurements": "This method missed its check: for six elements, differences between mean shifts were 0.32 V off, where 0.25 was allowed and predicting no change gives 0.44. That supports a large change's direction, and not its size. The other quantities are unchecked. No measured shift was compared for Ce.", "limits": "There is no silicon channel, gate metal or fixed charge, and the layer was put at the interface by hand. The potentials have no explicit long-range electrostatics. PET-MAD's energies favour large dipoles more than r²SCAN's do, so it probably exaggerates differences between layers. The slab's free faces can set its gap. The melt's height is fixed by an assumed volume for each oxide, which the added thickness mostly repeats.", "note": "This is one small glass. Its step scatters from glass to glass by 0.6 to 1.2 V, depending on the layer, so only the mean of many is a prediction. A state's shares are as the DFT code divides it among the atoms, and another division would give other shares.", "zero_of_the_shifts": "The blank only adds HfO₂ to HfO₂, which should shift nothing, yet its vacuum step lies 0.26 ± 0.05 V from that of the stack with no layer, for an unknown cause. So the zero of these shifts is unsure by about that much, and those from the blank were mostly more negative than the measured ones.", "threshold_shift_of_all_cells_V": {"mean": -0.422, "standard_error": 0.064, "cells": 125, "mean_from_the_stack_with_no_layer": -0.147}, "r2SCAN": {"vacuum_step_hafnia_less_silica_eV": -0.921, "slab_gap_eV": 1.593, "highest_filled_state_shares": {"O": 0.95, "Si": 0.0, "Hf": 0.05, "Mg": 0.0, "Ce": 0.0}, "lowest_empty_state_shares": {"O": 0.03, "Si": 0.0, "Hf": 0.0, "Mg": 0.0, "Ce": 0.97}, "threshold_shift_V": -0.697, "largest_force_left_eV_per_angstrom": 0.061, "dopants": {"Ce": {"effective_coordination_number": 4.21, "oxygen_bond_angstrom": 2.187, "share_of_its_oxygens_on_Si": 0.06, "share_of_its_oxygens_on_Hf": 0.75}, "Mg": {"effective_coordination_number": 3.82, "oxygen_bond_angstrom": 1.99, "share_of_its_oxygens_on_Si": 0.71, "share_of_its_oxygens_on_Hf": 0.21}}, "Si_O_Si_bridges": 43, "oxygens_on_one_Si": 10, "O_O_bonds": 0}, "structure_from_the_learned_potentials": {"cell_angstrom": [10.5, 10.5, 29.0], "elements": "O O O O Si O Si O O O O O Si O O Si Si Si O Si Si O O O Si O Si O O Si O O O Si O O O O O Si Si O O Si O O O O O Si Si O O O O O O Si Si O Si O O O Si Si O O Si O O Si O O Hf Hf O O O O O O O O O Hf Hf O Hf O Hf Hf Hf Hf O O Hf O Hf O O O O O O O O Hf Hf O Hf Hf Hf O O O Hf O O O O O O Hf O Hf O O O O O O Hf Hf O O O Hf O O O O Hf Hf Mg O O O O Ce Ce Ce O O Mg Mg O O O O O Mg Ce O", "tags": "10110000110111101011100100001110110111110001000101110100000011100101001011211212112221121211122221221211121222221122222121121111121221211112221211111111111111111111", "positions_angstrom": [[3.014, 7.891, 10.544], [8.443, 6.073, 7.903], [9.037, 5.755, 12.52], [5.693, 7.558, 13.886], [9.724, 2.888, 8.384], [2.887, 0.908, 8.089], [4.263, 3.494, 7.057], [10.034, 6.24, 5.893], [0.855, 9.268, 10.13], [4.332, 10.102, 15.184], [4.219, 4.968, 6.39], [8.722, 3.343, 12.128], [3.654, 1.728, 9.273], [4.798, 5.798, 10.467], [1.234, 5.569, 13.504], [7.697, 0.242, 5.914], [3.083, 2.517, 11.908], [8.454, 5.959, 6.27], [7.32, 1.358, 11.268], [2.179, 5.243, 12.243], [4.928, 4.895, 11.818], [3.634, 6.554, 8.252], [2.22, 6.694, 6.087], [6.022, 1.708, 15.374], [1.938, 1.7, 7.002], [7.77, 4.581, 5.68], [6.352, 8.117, 6.174], [4.83, 7.526, 6.029], [7.792, 5.006, 10.231], [6.108, 0.362, 10.858], [9.959, 1.045, 12.064], [3.028, 2.708, 6.301], [8.92, 8.853, 9.045], [9.015, 5.581, 9.308], [8.655, 2.882, 7.197], [9.23, 2.051, 9.687], [5.564, 10.177, 12.222], [1.95, 3.623, 12.284], [2.288, 9.644, 12.333], [8.876, 1.857, 11.28], [7.491, 9.409, 8.557], [9.236, 10.458, 5.47], [0.541, 7.594, 7.988], [1.728, 8.581, 11.308], [6.641, 9.567, 5.442], [3.904, 3.24, 8.649], [10.012, 4.357, 9.019], [6.682, 9.701, 9.9], [6.643, 8.289, 7.756], [3.415, 6.462, 9.877], [7.934, 4.737, 11.813], [3.734, 5.527, 12.788], [7.672, 0.173, 7.548], [9.693, 6.718, 10.231], [0.144, 10.117, 7.755], [0.609, 8.67, 5.587], [5.844, 3.1, 6.886], [0.024, 8.908, 8.836], [0.727, 7.261, 6.388], [7.322, 1.73, 5.362], [9.517, 7.231, 11.79], [3.016, 1.568, 13.192], [2.212, 5.569, 10.631], [1.306, 0.767, 5.83], [0.179, 10.134, 6.125], [5.579, 0.238, 15.907], [0.671, 2.4, 7.803], [8.432, 8.288, 12.182], [3.73, 6.478, 6.654], [7.495, 7.1, 5.628], [5.0, 1.09, 9.891], [7.357, 3.101, 6.268], [0.238, 0.397, 17.877], [7.565, 2.023, 19.832], [7.414, 7.15, 23.21], [0.802, 3.806, 19.51], [7.006, 5.339, 15.928], [8.562, 1.9, 23.638], [6.815, 9.675, 15.678], [8.888, 3.652, 21.825], [5.028, 1.948, 19.875], [8.953, 0.993, 16.362], [3.312, 5.397, 23.635], [0.914, 3.648, 21.632], [0.875, 8.9, 23.59], [1.079, 10.278, 19.543], [8.993, 1.796, 18.337], [8.563, 8.898, 23.638], [6.197, 7.105, 19.214], [6.162, 3.652, 21.625], [6.193, 3.543, 16.115], [6.422, 3.67, 19.472], [0.683, 7.208, 19.456], [7.414, 3.65, 23.211], [3.318, 8.904, 23.634], [6.121, 8.902, 23.579], [4.754, 8.902, 22.105], [2.746, 7.636, 15.023], [10.005, 8.901, 22.116], [3.317, 1.901, 23.634], [4.852, 6.766, 17.742], [3.633, 3.65, 21.817], [7.589, 3.252, 17.64], [2.006, 8.602, 19.071], [10.106, 8.866, 20.052], [3.638, 7.151, 21.825], [7.986, 10.412, 18.573], [4.753, 1.902, 22.104], [7.417, 0.149, 23.211], [0.873, 1.902, 23.593], [10.005, 1.901, 22.117], [2.167, 3.649, 23.215], [6.278, 0.286, 19.519], [10.235, 3.427, 17.84], [8.886, 7.154, 21.82], [6.117, 5.401, 23.582], [2.167, 7.15, 23.216], [6.164, 7.149, 21.623], [0.916, 7.153, 21.631], [4.956, 5.322, 19.944], [3.637, 0.153, 21.818], [10.097, 5.373, 19.975], [9.452, 8.383, 15.529], [2.172, 0.15, 23.216], [9.858, 5.496, 15.453], [3.568, 5.24, 18.336], [5.022, 3.633, 17.793], [10.366, 1.936, 19.977], [5.319, 0.515, 17.576], [0.869, 5.405, 23.583], [2.648, 3.403, 18.807], [8.559, 5.403, 23.634], [4.751, 5.4, 22.107], [3.677, 1.818, 18.128], [6.121, 1.903, 23.578], [5.502, 8.938, 19.863], [7.407, 5.416, 19.202], [8.373, 9.395, 16.813], [7.606, 7.757, 17.886], [8.89, 0.15, 21.825], [0.916, 0.149, 21.636], [6.165, 0.15, 21.625], [0.48, 1.211, 15.986], [10.001, 5.404, 22.11], [6.859, 8.866, 13.095], [4.484, 3.333, 11.659], [2.771, 0.709, 19.32], [0.861, 10.313, 14.8], [2.716, 5.274, 16.473], [2.59, 3.65, 15.011], [4.712, 6.738, 15.327], [0.771, 7.376, 15.358], [6.435, 4.887, 12.413], [0.589, 7.661, 12.122], [10.1, 4.407, 13.835], [3.878, 10.24, 13.342], [2.053, 5.69, 19.461], [2.635, 1.819, 10.531], [2.487, 1.939, 16.442], [4.653, 4.24, 15.001], [0.543, 2.852, 14.729], [1.014, 0.502, 13.001], [8.795, 5.538, 17.274], [0.041, 6.939, 17.577]]}, "structure_after_r2SCAN": {"cell_angstrom": [10.5, 10.5, 29.0], "elements": "O O O O Si O Si O O O O O Si O O Si Si Si O Si Si O O O Si O Si O O Si O O O Si O O O O O Si Si O O Si O O O O O Si Si O O O O O O Si Si O Si O O O Si Si O O Si O O Si O O Hf Hf O O O O O O O O O Hf Hf O Hf O Hf Hf Hf Hf O O Hf O Hf O O O O O O O O Hf Hf O Hf Hf Hf O O O Hf O O O O O O Hf O Hf O O O O O O Hf Hf O O O Hf O O O O Hf Hf Mg O O O O Ce Ce Ce O O Mg Mg O O O O O Mg Ce O", "tags": "10110000110111101011100100001110110111110001000101110100000011100101001011211212112221121211122221221211121222221122222121121111121221211112221211111111111111111111", "positions_angstrom": [[3.021, 7.863, 10.546], [8.443, 6.073, 7.903], [9.003, 5.798, 12.493], [5.715, 7.507, 13.707], [9.724, 2.888, 8.384], [2.887, 0.908, 8.089], [4.263, 3.494, 7.057], [10.034, 6.24, 5.893], [0.866, 9.264, 10.118], [4.319, 10.021, 15.094], [4.219, 4.968, 6.39], [8.723, 3.379, 12.11], [3.666, 1.722, 9.259], [4.806, 5.779, 10.428], [1.195, 5.517, 13.392], [7.697, 0.242, 5.914], [3.105, 2.496, 11.867], [8.454, 5.959, 6.27], [7.293, 1.41, 11.258], [2.17, 5.213, 12.156], [4.926, 4.881, 11.778], [3.634, 6.554, 8.252], [2.22, 6.694, 6.087], [6.021, 1.647, 15.073], [1.938, 1.7, 7.002], [7.77, 4.581, 5.68], [6.352, 8.117, 6.174], [4.83, 7.526, 6.029], [7.776, 5.015, 10.209], [6.114, 0.372, 10.854], [9.933, 1.068, 12.041], [3.028, 2.708, 6.301], [8.922, 8.853, 9.041], [9.016, 5.584, 9.306], [8.655, 2.882, 7.197], [9.209, 2.057, 9.674], [5.577, 10.194, 12.216], [1.957, 3.596, 12.205], [2.304, 9.653, 12.269], [8.85, 1.88, 11.261], [7.491, 9.409, 8.557], [9.236, 10.458, 5.47], [0.541, 7.594, 7.988], [1.735, 8.565, 11.287], [6.641, 9.567, 5.442], [3.904, 3.24, 8.649], [10.012, 4.357, 9.019], [6.698, 9.717, 9.901], [6.643, 8.289, 7.756], [3.421, 6.45, 9.857], [7.916, 4.771, 11.792], [3.711, 5.509, 12.721], [7.672, 0.173, 7.548], [9.689, 6.729, 10.224], [0.144, 10.117, 7.755], [0.609, 8.67, 5.587], [5.844, 3.1, 6.886], [0.024, 8.908, 8.836], [0.727, 7.261, 6.388], [7.322, 1.73, 5.362], [9.504, 7.268, 11.774], [3.026, 1.56, 13.154], [2.202, 5.543, 10.553], [1.306, 0.767, 5.83], [0.179, 10.134, 6.125], [5.613, 0.197, 15.68], [0.671, 2.4, 7.803], [8.453, 8.349, 12.178], [3.73, 6.478, 6.654], [7.495, 7.1, 5.628], [5.014, 1.09, 9.867], [7.357, 3.101, 6.268], [0.221, 0.304, 17.69], [7.536, 1.902, 19.632], [7.39, 7.042, 22.988], [0.768, 3.695, 19.303], [7.073, 5.162, 15.671], [8.538, 1.792, 23.416], [6.845, 9.63, 15.353], [8.864, 3.543, 21.603], [4.999, 1.84, 19.653], [8.917, 0.871, 16.176], [3.287, 5.288, 23.413], [0.89, 3.539, 21.41], [0.851, 8.791, 23.368], [1.084, 10.155, 19.326], [8.958, 1.673, 18.149], [8.539, 8.79, 23.416], [6.134, 6.994, 18.981], [6.138, 3.544, 21.403], [6.162, 3.443, 15.912], [6.38, 3.551, 19.264], [0.655, 7.096, 19.259], [7.39, 3.542, 22.989], [3.293, 8.795, 23.412], [6.097, 8.793, 23.357], [4.729, 8.794, 21.883], [2.774, 7.532, 14.831], [9.981, 8.792, 21.894], [3.292, 1.792, 23.412], [4.798, 6.622, 17.513], [3.609, 3.542, 21.595], [7.538, 3.131, 17.444], [1.964, 8.464, 18.791], [10.098, 8.761, 19.829], [3.614, 7.043, 21.603], [7.985, 10.271, 18.387], [4.729, 1.794, 21.882], [7.393, 0.041, 22.989], [0.848, 1.794, 23.371], [9.981, 1.793, 21.895], [2.143, 3.541, 22.993], [6.269, 0.172, 19.309], [10.193, 3.317, 17.633], [8.862, 7.045, 21.598], [6.093, 5.293, 23.36], [2.143, 7.042, 22.993], [6.14, 7.041, 21.401], [0.892, 7.045, 21.409], [4.912, 5.218, 19.726], [3.613, 0.045, 21.596], [10.05, 5.258, 19.741], [9.463, 8.306, 15.363], [2.147, 0.042, 22.994], [9.917, 5.359, 15.325], [3.522, 5.104, 18.142], [4.977, 3.536, 17.585], [10.346, 1.822, 19.763], [5.412, 0.492, 17.335], [0.845, 5.296, 23.361], [2.619, 3.253, 18.626], [8.535, 5.295, 23.412], [4.726, 5.292, 21.885], [3.668, 1.696, 17.918], [6.097, 1.795, 23.356], [5.472, 8.83, 19.627], [7.348, 5.31, 18.976], [8.332, 9.275, 16.603], [7.496, 7.644, 17.614], [8.866, 0.042, 21.603], [0.891, 0.041, 21.413], [6.14, 0.041, 21.403], [0.444, 1.123, 15.816], [9.977, 5.295, 21.888], [6.917, 8.944, 13.197], [4.496, 3.318, 11.619], [2.827, 0.473, 19.028], [0.868, 10.238, 14.657], [2.555, 5.208, 16.334], [2.505, 3.599, 14.889], [4.699, 6.702, 15.128], [0.771, 7.212, 15.256], [6.42, 4.873, 12.4], [0.592, 7.66, 12.103], [10.066, 4.308, 13.679], [3.874, 10.218, 13.264], [2.013, 5.555, 19.269], [2.64, 1.787, 10.507], [2.446, 1.874, 16.26], [4.582, 4.214, 14.912], [0.509, 2.756, 14.543], [1.018, 0.503, 12.893], [8.77, 5.377, 17.113], [-0.046, 6.835, 17.403]]}, "run_times": ["melt and quench of 2 cells with the learned potential PET-MAD, 64 runs (164 atoms): 2,116 to 5,305 s each on 4 vCPUs (AMD EPYC, Intel Xeon).", "r²SCAN relaxation, 128 runs (164 atoms): 418 to 20,547 s each on 16 vCPUs (AMD EPYC, Intel Xeon).", "HSE06 single point, 4 runs (164 atoms): 503 to 865 s each on 16 vCPUs (AMD EPYC, Intel Xeon)."]}